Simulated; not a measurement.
{"property": "XPS core-level shifts at a defect", "host": "4H-SiC", "formula": "SiC", "space_group": "P6_3mc", "defect": "a vacancy of C next to a vacancy of C", "symbol": "v_C–v_C(+2)", "charge": 2, "series": ["Core-level shifts of the host's atoms around native defects in 4H-SiC"], "method": "Every value is calculated by DFT, and not measured, in the plane-wave PAW program VASP 6.6.1. The cell has 160 sites, on a lattice from r²SCAN in our DFT code, with one mean-value k-point, a cutoff of 410 eV and the PAW files C and Si_GW. The start is the lowest state of this charge in an earlier search of many sites, shapes and spins, in r²SCAN and HSE06. Its relaxation is in the meta-GGA r²SCAN, as a closed shell. That state's bonds, charges and core levels are used to choose at most three atoms, within 5.5 Å of the defect. On that structure, r²SCAN, the screened hybrid HSE06 and the GGA PBEsol give each one's binding energy as the difference of two total energies (ΔSCF), without and with a whole core hole. Its electron leaves the cell, the valence electrons relax, and the atoms and the other core electrons are held. The hole has no spin, and there is no spin–orbit coupling. Such an energy holds a constant of the PAW file, so only its shift is given, from a reference in the same supercell. Our own code aligns each cell with the perfect one by its far atoms' core levels, and takes out the potential of a charged defect's images, as Kumagai and Oba's point charges (Phys. Rev. B 89, 195205) in the crystal's calculated static permittivity. Bader charges are from critic2, with the smooth valence density summed in the whole density's basins, so they can differ from all-electron ones. The warm-ups start from neutral atoms' density, which in a charged cell draws a harmless warning from VASP's mixer (BRMIX).", "definitions": "A positive shift is to a higher binding energy. It's that between two peaks of one sample, with one Fermi level, in the limit of few defects. A defect that moves the Fermi level also moves all the peaks together, which isn't counted. A charged defect's own potential is counted, with no screening by free carriers or by a nearby defect of the other sign. The initial-state part is from the Kohn–Sham core level in the ground state, and the screening part is the rest, which is negative where the electrons screen the hole better than at the reference. The final state is the one that an SCF with a closed shell reached, and there are no satellites, widths or intensities. Few atoms lie beside a dilute defect, so a shift doesn't show that its peak could be seen. A small v is a vacancy.", "lab_check": "This method missed its lab check, whose mark was a mean miss of 25%. On 36 shifts of a host's atom with one or two known bonds changed, r²SCAN's mean miss was 0.63 eV, or 56% of the measured shifts' mean size (59% in HSE06 and 52% in PBEsol). Of the 34 that were measured at 0.3 eV or more, it gave 33 the right sign and 1 almost no shift, but it gave the smaller shift of Si–H in silicon the wrong sign. All are lines of O, C, Si, Ge or As, so no metal's line was checked, and none was measured at a lone defect in a bulk crystal. They are of the same bond at a surface, at an interface or in a film, where its strain, screening and charge differ. Our shift was too large in 13 of the 14 where our defect was charged (mostly O–H), and too small in 15 of the 22 where it was neutral. On 6 shifts between two forms of a guest, mostly in heavily doped or implanted samples, r²SCAN's mean miss was 2.55 eV (89%), with every sign right. Most of that miss is from two shifts in SiO₂ between forms of opposite charge, which it made about 2.5 times too large.", "known_error": "In our tests in r²SCAN, a cell about twice as large moved 35 shifts at 16 charged defects by a mean 0.02 eV (1.5% of their mean size) and at most 0.08, and 12 shifts at 6 neutral ones by a mean 0.04 eV (6%) and at most 0.15, at a deep defect in silicon. A cutoff of 600 eV with harder PAW files for the light elements moved 20 shifts by a mean 0.01 eV (0.7%). Like atoms' core levels in the perfect cells differ by up to 0.04 eV, and mostly by under 0.01, so a shift of under 0.1 eV means little. Searching 61 defects again, with three times the random moves, found a lower state at 7 of their 183 stable charges (4%).", "notes": ["Any electrons in the empty site are counted in its neighbours' Bader charges, and can be shared out unevenly among like atoms, so only their sum is reliable.", "In our tests on a few gas molecules, the frozen core of this PAW file for Si made Si 2p shifts about 10% larger than all-electron ΔSCF's in PySCF with bonds to F or Cl, and about 20% with bonds to O."], "lines": [{"line": "Si 2p", "atom": "Si1", "which": "the Si whose bonds the defect changes most, or one of several such, which is on or near a site of its own, 1.4 Å from the nearest part of the defect", "neighbours_in_r²SCAN": "2 C at 1.94 Å and 1 Si at 2.40 Å", "Bader_charge_in_r²SCAN_e": 1.08, "against": "the line of Si on the same kind of site in the perfect crystal", "shift_eV": {"r²SCAN": 0.25, "HSE06": 0.35, "PBEsol": 0.35}, "shift_from_the_mean_line_of_all_its_sites_eV": {"r²SCAN": 0.27, "HSE06": 0.37, "PBEsol": 0.37}, "agreement_between_methods": "The three methods agree on the sign. They span 0.10 eV, or 32% of their mean size.", "parts_in_r²SCAN_eV": {"initial_state": 0.92, "screening": -0.67}, "alignment_and_images_included_in_r²SCAN_eV": 0.56, "reference_sites_in_r²SCAN": [{"share": 0.5, "neighbours": "4 C at 1.88 to 1.89 Å", "Bader_charge_e": 2.74, "shift_from_the_mean_eV": -0.02}, {"is_this_atom's": true, "share": 0.5, "neighbours": "4 C at 1.89 to 1.90 Å", "Bader_charge_e": 2.73, "shift_from_the_mean_eV": 0.02}]}, {"line": "C 1s", "atom": "C18", "which": "of the C at and around the defect, the one with the largest initial-state shift, which is on or near a site of its own, 3.1 Å from the nearest part of the defect", "neighbours_in_r²SCAN": "4 Si at 1.84 to 1.91 Å", "Bader_charge_in_r²SCAN_e": -2.69, "against": "the line of C on the same kind of site in the perfect crystal", "shift_eV": {"r²SCAN": 1.0, "HSE06": 1.03, "PBEsol": 0.98}, "shift_from_the_mean_line_of_all_its_sites_eV": {"r²SCAN": 0.98, "HSE06": 1.0, "PBEsol": 0.95}, "agreement_between_methods": "The three methods agree on the sign. They span 0.05 eV, or 5% of their mean size.", "parts_in_r²SCAN_eV": {"initial_state": 1.19, "screening": -0.19}, "alignment_and_images_included_in_r²SCAN_eV": 0.54, "reference_sites_in_r²SCAN": [{"is_this_atom's": true, "share": 0.5, "neighbours": "4 Si at 1.88 to 1.90 Å", "Bader_charge_e": -2.73, "shift_from_the_mean_eV": -0.03}, {"share": 0.5, "neighbours": "4 Si at 1.89 Å", "Bader_charge_e": -2.73, "shift_from_the_mean_eV": 0.03}]}, {"line": "Si 2p", "atom": "Si6", "which": "of the Si at and around the defect, the one with the largest initial-state shift, which is on or near a site of its own, 2.0 Å from the nearest part of the defect", "neighbours_in_r²SCAN": "3 C at 1.84 to 1.87 Å", "Bader_charge_in_r²SCAN_e": 2.28, "against": "the line of Si on the same kind of site in the perfect crystal", "shift_eV": {"r²SCAN": 0.78, "HSE06": 0.9, "PBEsol": 0.78}, "shift_from_the_mean_line_of_all_its_sites_eV": {"r²SCAN": 0.8, "HSE06": 0.92, "PBEsol": 0.81}, "agreement_between_methods": "The three methods agree on the sign. They span 0.12 eV, or 15% of their mean size.", "parts_in_r²SCAN_eV": {"initial_state": 1.41, "screening": -0.63}, "alignment_and_images_included_in_r²SCAN_eV": 0.54, "reference_sites_in_r²SCAN": [{"share": 0.5, "neighbours": "4 C at 1.88 to 1.89 Å", "Bader_charge_e": 2.74, "shift_from_the_mean_eV": -0.02}, {"is_this_atom's": true, "share": 0.5, "neighbours": "4 C at 1.89 to 1.90 Å", "Bader_charge_e": 2.73, "shift_from_the_mean_eV": 0.02}]}], "structure_in_r²SCAN": {"shape": "A 4-fold site of C is empty. A 4-fold site of C is empty. The two empty sites are 3.09 Å apart. Of the host's other atoms, these have drawn together: Si–Si from 3.08 to 2.40 Å. The empty site of C is of kind 2 of 2, which has 4 Si at 1.89 Å in the perfect crystal. The empty site of C is of kind 1 of 2, which has 4 Si at 1.88 to 1.90 Å in the perfect crystal.", "largest_force_eV_per_Å": 0.02, "triplet_above_the_closed_shell_at_this_structure_and_k_point_eV": 1.05, "nearest_and_most_shifted_atoms": {"columns": "atom, x, y and z (Å from the defect's middle), Bader charge (e), and initial-state shift (eV; C 1s and Si 2p) from its own site in the perfect crystal, or for one of the defect's own atoms from its reference", "rows": ["Si1 -0.007 0.493 -1.180 +1.08 +0.92", "Si2 0.004 -0.868 1.944 +2.08 +1.35", "Si3 -1.585 1.785 1.944 +2.23 +1.29", "Si4 1.590 1.783 1.953 +2.23 +1.29", "Si5 -1.595 -1.782 -0.532 +2.25 +1.36", "Si6 1.618 -1.810 -0.531 +2.28 +1.41", "Si7 -0.002 -0.711 -3.260 +2.06 +0.38", "C8 1.526 1.683 -1.302 -2.63 +1.07", "C9 0.000 -2.582 -3.736 -2.67 +0.86", "C10 -1.529 1.692 -1.307 -2.64 +1.08", "C11 1.512 3.506 1.256 -2.69 +0.98", "C12 -1.509 -3.508 -1.251 -2.69 +1.00", "C13 -1.513 3.510 1.250 -2.69 +1.00", "C14 1.520 -3.529 -1.252 -2.68 +1.04", "C15 -3.049 0.871 1.248 -2.70 +0.96", "C16 -3.049 -0.886 -1.277 -2.68 +1.00", "C17 -1.535 -1.754 1.316 -2.70 +1.11", "C18 1.541 -1.762 1.311 -2.69 +1.19"]}, "primitive_cell_Å": ["3.0779 0.0000 0.0000", "-1.5390 2.6655 0.0000", "0.0000 0.0000 10.0772"], "supercell_matrix": [[0, 4, 0], [2, -1, -1], [-5, -2, 0]], "nearest_image_Å": 12.3}, "run_times": ["r²SCAN relaxation in VASP, with core levels and a triplet's single point (158 atoms): 547 s on 16 vCPUs (AMD EPYC).", "r²SCAN relaxation of the perfect cell in VASP, with core levels and Bader charges (160 atoms): 369 s on 16 vCPUs (AMD EPYC).", "r²SCAN single point in VASP, and its Bader charges in critic2, 2 runs (158 to 160 atoms): 168 to 228 s each on 16 vCPUs (AMD EPYC, Intel Xeon).", "r²SCAN single points without a core hole and with each, in VASP, from a semilocal warm-up, 3 runs (158 to 160 atoms): 379 to 752 s each on 16 vCPUs (AMD EPYC).", "HSE06 single point without a core hole, in VASP, from a semilocal warm-up, 2 runs (158 to 160 atoms): 398 to 651 s each on 16 vCPUs (AMD EPYC).", "HSE06 single point with a core hole, in VASP, from a semilocal warm-up, 7 runs (158 to 160 atoms): 397 to 755 s each on 16 vCPUs (AMD EPYC).", "PBEsol single points without a core hole and with each, in VASP, from a semilocal warm-up, 3 runs (158 to 160 atoms): 191 to 290 s each on 16 vCPUs (AMD EPYC).", "PBEsol single point without a core hole, in VASP, from a semilocal warm-up (160 atoms): 72 s on 16 vCPUs (AMD EPYC)."]}